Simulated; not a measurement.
{"material": "amorphous Ge₃₆As₂₂Te₄₂", "family": "selector and phase-change alloys", "design": {"base": "Te", "second": "Ge", "second_percent": 36, "third": "As", "third_percent": 22, "fourth": null, "fourth_percent": 0}, "nominal_atomic_percent": {"As": 22.0, "Ge": 36.0, "Te": 42.0}, "method": "A learned potential (a NEP) cooled 6 melts of about 100 atoms (starting temperature 1200 K) at 0.7 K/ps, under 0.3 GPa, and another, PET-MAD, annealed them. r²SCAN+rVV10 then relaxed each glass's atoms and volume at 0 K. The melts were cooled under a load, which was chosen to bring six trial glasses near their measured densities. So fast a quench leaves more disorder than a real glass has, and the composition may really crystallise or unmix. The cells were relaxed in r²SCAN+rVV10 at one k-point, without spin, first by VASP and then more tightly by our DFT code, which moved a cell's atoms by up to 1.60 Å. The density, the neighbours, the spectrum and HSE06's levels are our DFT code's, of the cells as it left them. The moduli, the formation energy and any dielectric constant are VASP's, of the cells as VASP had left them. A cell counts as relaxed if no force is over 0.15 eV/Å. A learned potential proposes how the ions follow a strain or a field, and directions in which it slides are pinned. That can leave one cell's modulus a fifth too high. The moduli are Voigt's averages, an upper bound. Neighbours are counted within 0.4 Å of the sum of their covalent radii but not across four-membered rings, and their means are over the atoms. The mean bond length averages each kind of bond's median. The formation energy is from the elements' crystals and molecules, whose runs had their own cutoff and k-meshes, with no correction. The electrons' responses are plain r²SCAN's. The spectrum is our DFT code's, of independent electrons on a 2×2×2 mesh, with the empty bands raised by HSE06's shift. Tauc's line is fitted where α is 100,000 to 400,000 per cm. The index is at 1550 nm, from that spectrum alone. The index leaves out the defects' absorption, below the Tauc gap or under 0.25 eV in r²SCAN. A nearly gapless cell's index can be a fifth from the others'. In plain r²SCAN the mean gap of the cells is 0.40 eV at Γ, but 0.16 eV on the spectrum's mesh, so a gap at Γ can overstate a cell's band gap.", "check_against_measurements": {"summary": "Against measurements on chalcogenide films and glasses, this method's mean error, and its root-mean-square error in a change, were: density 3% low and 4% (32 cases, and 1 with no value); Young's modulus 14% low and 20% (32 cases); index 7% high and 11% (18 cases); dielectric constant κ 4% high and 24% (8 cases, and 2 with no value); Tauc gap 22% low and 29% (27 cases). Over amorphous materials of all sorts, they were 1% high and 2% for 50 bond lengths, and 1% high and 13% for 53 coordination numbers. Between like materials the Tauc gap did no better than predicting no change. There were too few cases to judge dielectric constant κ. No formation energy or thermal conductivity was compared. The check didn't have our DFT code's relaxation, spectra and levels, so the errors with those are untested.", "properties": {"density": {"bar": "met", "least_change_taken_as_resolved": "10%"}, "Young's modulus": {"bar": "missed, with an error in a change of 20%, against a bar of 13% and 44% for predicting no change", "least_change_taken_as_resolved": "22%"}, "refractive index": {"bar": "missed, with an error in a change of 11%, against a bar of 3.5% and 22% for predicting no change", "least_change_taken_as_resolved": "13%"}, "mean bond length": {"bar": "missed, with an error in a change of 2.7% among films, against a bar of 2% and 22% for predicting no change", "least_change_taken_as_resolved": "4%"}, "mean coordination number": {"bar": "missed, with an error in a change of 13% (15% among films), against a bar of 10% and 69% for predicting no change", "least_change_taken_as_resolved": "17%"}}, "failed": {"Tauc gap, between like materials": "an error in a change of 29%, against a bar of 9% and 24% for predicting no change"}}, "density_g_per_cm3": {"mean": 5.351, "standard_error": 0.039, "cells": 6}, "youngs_modulus_gpa": null, "refractive_index": {"mean": 4.441, "standard_error": 0.123, "cells": 6}, "tauc_gap_ev": {"mean": 0.476, "standard_error": 0.057, "cells": 6}, "mean_coordination": {"mean": 2.963, "standard_error": 0.006, "cells": 6}, "mean_bond_length_angstrom": {"mean": 2.614, "standard_error": 0.006, "cells": 6}, "formation_energy_ev_per_atom": {"mean": 0.077, "standard_error": 0.002, "cells": 6}, "reuss_lower_bound_on_youngs_modulus_gpa": null, "neighbours": {"As": {"As": {"number": 1.212, "median_distance_angstrom": 2.491}, "Ge": {"number": 1.273, "median_distance_angstrom": 2.484}, "Te": {"number": 0.553, "median_distance_angstrom": 2.634}}, "Ge": {"As": {"number": 0.778, "median_distance_angstrom": 2.484}, "Ge": {"number": 0.593, "median_distance_angstrom": 2.522}, "Te": {"number": 2.292, "median_distance_angstrom": 2.681}}, "Te": {"As": {"number": 0.29, "median_distance_angstrom": 2.634}, "Ge": {"number": 1.964, "median_distance_angstrom": 2.681}, "Te": {"number": 0.071, "median_distance_angstrom": 2.934}}}, "spectrum": {"note": "Near and below the gap it includes the defect states that so fast a quench leaves. There one cell's transition can dominate, and so coarse a mesh can exaggerate it. Points that those lowest transitions dominate are left out.", "photon_energy_ev": [1.0, 1.5, 2.0, 2.5, 3.0, 3.5], "epsilon_2": [7.438, 11.231, 13.437, 14.865, 15.653, 15.341]}, "each_cells_hse06_gap_between_levels_at_gamma_ev": [0.456, 0.441, 0.642, 0.723, 0.664, 0.646], "hse06_shift_of_the_spectrum_ev": 0.27, "each_cells_refractive_index": [4.287, 4.79, 4.463, 3.908, 4.635, 4.522], "notes_on_the_results": {"why_null": "Values of youngs_modulus_gpa and reuss_lower_bound_on_youngs_modulus_gpa that aren't known to be sound are left out.", "remarks": ["Cell 1 gave no response to a field. As VASP had left it, its gap in r²SCAN is under 0.25 eV, which is too narrow for a finite field.", "Cell 2 gave no response to a field. As VASP had left it, its gap in r²SCAN is under 0.25 eV, which is too narrow for a finite field.", "Cell 3 gave no response to a field. As VASP had left it, its gap in r²SCAN is under 0.25 eV, which is too narrow for a finite field.", "Cell 4 gave no response to a field. The electrons didn't reach self-consistency.", "HSE06's highest filled and lowest empty levels at Γ may be a defect's.", "HSE06's shift is how much further apart it puts the six levels on each side of the gap, on average, than r²SCAN does.", "Tauc's line is fitted to the cells' mean r²SCAN spectrum of independent electrons, raised by HSE06's shift, where α is 100,000 to 400,000 cm⁻¹.", "The cells that have a spectrum have a mean density of 5.351 g/cm³.", "These cells' mean spectrum absorbs at the index's wavelength (α is about 70,000 cm⁻¹), so that figure is the real part."]}, "run_times": ["melt and quench on a learned NEP in LAMMPS, and an anneal on PET-MAD-S 1.6, 6 runs (100 atoms): 1,049 to 1,240 s each on 4 vCPUs (AMD EPYC).", "r²SCAN+rVV10 relaxation in our DFT code, 6 runs (100 atoms): 56 to 299 s each on 8 vCPUs (AMD EPYC).", "r²SCAN optical spectrum and HSE06 levels in our DFT code, 6 runs (100 atoms): 106 to 347 s each on 16 vCPUs (AMD EPYC, Intel Xeon)."]}